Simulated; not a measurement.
{"title": "Diffusion of Fe through ZrC, by C vacancies", "series": ["Fe in conducting carbides, on a non-metal's site", "Guests in ZrC, on the C site"], "method": "Plane-wave PAW DFT in our DFT code, in a neutral periodic cell of the ideal crystal, of fixed size, at 0 K, with no zero-point energy or spin–orbit coupling. The learned potential PET-OMat-S 1.0 proposed starting structures, and gives none of the values. r²SCAN relaxed them with quicker settings: a 2×2×2 k-mesh, a smearing of 0.2 eV, coarser grids, larger cores for a host's late metals, and plane waves that fade out around 390 eV. r²SCAN's energies are single points at those structures, on a 5×5×5 mesh (interpolated from a coarser one) with that cutoff at 510 eV and a search for lower electronic and magnetic states, and are extrapolated from a smearing of 0.1 eV to none. PBEsol, RPBE and optB86b-vdW gave single points on the coarse mesh, with spin only where r²SCAN has moments and with those structures stretched to each one's own lattice, and take r²SCAN's correction for the mesh.", "search": "The potential found 9 forms and tried 56 paths between them. r²SCAN then made 11 relaxations, screened the saddles that could matter by single points, and made 6 climbing-image elastic bands, from bent starts. No saddle's vibrations were calculated. The search allows one vacancy, within 6.0 Å of the guest, and at most one host atom on a wrong site, so it leaves out clusters of vacancies. This is diffusion through the perfect lattice, while in a real film grain boundaries are often much faster.", "definitions": "The migration barrier is the highest saddle of the lowest path found on which the guest can travel without end, over the defect's lowest form. The pair has to travel as a whole, so the vacancy must also get round the guest, or leave it and come back. A binding energy is positive where the two attract. The activation energies are the highest saddle over the lone guest on its site, with and without the cost of making the vacancy, and hold at low temperature while few guests are paired. But where a vacancy costs less than the binding energy, most guests on these sites are paired in equilibrium, so the one with equilibrium vacancies counts from the pair, and equals the migration barrier. Clusters aren't allowed for. A guest that prefers another sort of site has to pay that difference too. A removed host atom goes to a reservoir at either of two limits. Each is where the host meets that pure element (hexagonal close-packed Zr; diamond) or, if that comes first, where the other element's vacancies cost nothing. Each method has its own limits, which are named as in r²SCAN. These are outer bounds, which ignore antisites, the host's other compounds and any that the guest would form. A relaxation volume is by how much the defect would swell a free crystal, and directions are on the conventional cell's three axes.", "known_errors": "Against measurements, the main method's activation energies with equilibrium vacancies, taken at a pure element's chemical potential or midway between the two and not at these records' narrower limits, were 51% off on average (2.25 eV, and at worst 101% too high, for Mo in MoSi₂) for 10 cases in TiC, ZrC, NbC, NiAl, MoSi₂, TiSi₂, CoSi₂ and TiN, and 9 were too high. That misses our mark for the values. The other functionals erred alike. The cell's size and the search's limits explain a part. The rest, which wasn't tested, is probably that real samples are off stoichiometry, and diffuse by clusters of defects or along boundaries. So diffusion in a real film may be many decades faster. The barrier wasn't checked apart from the other terms. In tests, a final mesh 1.6 times as dense moved 9 barriers by 0.01 eV on average (0.4% of their size, and 0.03 eV at most), and 21 vacancies' formation energies by 0.03 eV on average (1.4% of their size, and 0.13 eV at most). Cells of twice the size moved 14 barriers by 0.09 eV on average (3.0% of their size, and 0.39 eV at most), and 12 vacancies' formation energies by 0.07 eV on average (2.3% of their size, and 0.29 eV at most). VASP in our DFT code's place moved 7 barriers by 0.01 eV on average (0.3% of their size, and 0.02 eV at most), and 4 vacancies' formation energies by 0.01 eV on average (0.3% of their size, and 0.02 eV at most). The search can miss a lower path or form. Of 53 routes that a test searched again, twice as hard and with other potentials, 4 ended with a saddle or a resting form over 0.1 eV lower, and 2 with one that much higher, by up to 23% of the barrier. Binding energies are less sure in proportion. The denser mesh moved 7 of them by 0.03 eV on average (9% of their size, and 0.06 eV at most), and the larger cells moved 10 by 0.04 eV (10%, and 0.14 eV at most).", "host": {"name": "ZrC", "structure": "rock salt", "space_group": "Fm-3m (225)", "r²SCAN lattice constants, Å": [4.712, 4.712, 4.712], "r²SCAN bulk modulus, GPa": 230, "supercell": "128 sites, at least 13.33 Å from their images", "formation energy, eV per atom": {"r²SCAN": -1.06, "PBEsol": -0.93, "RPBE": -0.92, "optB86b-vdW": -0.99}, "r²SCAN mean Bader charges, e": {"Zr": 2.0, "C": -2.0}, "r²SCAN chemical potentials, in eV from the pure elements'": {"Zr-rich (where C vacancies cost nothing)": {"Zr": -0.98, "C": -1.14}, "C-rich": {"Zr": -2.13, "C": 0.0}}}, "values": {"migration barrier, eV": {"r²SCAN": 2.37, "PBEsol": 1.92, "RPBE": 1.95, "optB86b-vdW": 2.11}, "vacancy's formation energy, eV": {"against pure C": {"r²SCAN": 1.14, "PBEsol": 0.97, "RPBE": 0.88, "optB86b-vdW": 1.19}, "Zr-rich (where C vacancies cost nothing)": {"r²SCAN": 0.0, "PBEsol": 0.0, "RPBE": 0.0, "optB86b-vdW": 0.0}, "C-rich": {"r²SCAN": 1.14, "PBEsol": 0.97, "RPBE": 0.88, "optB86b-vdW": 1.19}}, "activation energy with equilibrium vacancies, eV": {"Zr-rich (where C vacancies cost nothing)": {"r²SCAN": 2.37, "PBEsol": 1.92, "RPBE": 1.95, "optB86b-vdW": 2.11}, "C-rich": {"r²SCAN": 3.35, "PBEsol": 2.56, "RPBE": 2.59, "optB86b-vdW": 3.0}}, "binding energy of the lowest pair, eV": {"r²SCAN": 0.17, "PBEsol": 0.33, "RPBE": 0.24, "optB86b-vdW": 0.29}, "activation energy at a fixed concentration of vacancies, eV": {"r²SCAN": 2.21, "PBEsol": 1.59, "RPBE": 1.71, "optB86b-vdW": 1.82}, "r²SCAN binding energy of a pair 5.77 Å apart, eV": 0.13, "the path's highest hop that moves the guest": {"in which": "the guest moves 1.45 Å", "its top over the lowest pair, eV": {"r²SCAN": 0.28, "PBEsol": 0.04, "RPBE": 0.2, "optB86b-vdW": 0.19}}, "directions": "That barrier is for travel in all three dimensions.", "agreement": "r²SCAN, PBEsol, RPBE and optB86b-vdW put the migration barrier from 1.92 to 2.37 eV, a spread of 19% of r²SCAN's value."}, "rates": {"about": "Each is log₁₀ of a rate in s⁻¹, as ν exp(−E/kT) with that functional's energy. ν is 14 THz, the frequency in a sine-shaped well of the limiting hop's r²SCAN height, length and mass. That leaves out the entropy and the number of equivalent hops, which can add two or more decades, and an error of 0.1 eV is 0.75 decades at 400 °C.", "one pair's passages over the highest saddle": {"100 °C": {"r²SCAN": -18.9, "PBEsol": -12.8, "RPBE": -13.2, "optB86b-vdW": -15.3}, "400 °C": {"r²SCAN": -4.6, "PBEsol": -1.2, "RPBE": -1.4, "optB86b-vdW": -2.6}, "800 °C": {"r²SCAN": 2.0, "PBEsol": 4.1, "RPBE": 4.0, "optB86b-vdW": 3.3}}}, "the lowest form, in r²SCAN": {"form": "The guest is on a site of C, 0.21 Å from its centre. Empty site: C (3.1 Å from the guest).", "guest's nearest atoms' distances, Å": {"Zr": [2.46, 2.46, 2.55, 2.56, 2.65, 2.65]}, "guest's moment, μB": 2.39, "relaxation volume, Å³": 12.9, "atoms around the guest (x y z from it, Å)": "Zr 0.00 2.45 -0.28; Zr 0.00 -0.28 2.45; Zr 2.54 -0.16 -0.16; Zr -2.55 -0.15 -0.15; Zr 0.00 -0.15 -2.65; Zr 0.00 -2.65 -0.15; C 2.33 2.21 -0.14; C 2.33 -0.14 2.21; C -2.34 2.21 -0.14; C -2.34 -0.14 2.21; C 0.00 2.25 -2.50; C 0.00 -2.50 2.25; C -2.36 -0.15 -2.50; C -2.36 -2.50 -0.15; C 2.36 -0.15 -2.50; C 2.36 -2.50 -0.15"}, "the highest saddle, in r²SCAN": {"on a hop in which": "an atom of C moves 2.13 Å", "that atom's nearest atoms' distances, Å": {"Fe": [1.88], "Zr": [2.17, 2.21, 2.22], "C": [2.37]}, "guest's nearest atoms' distances, Å": {"C": [1.88], "Zr": [2.45]}, "guest's Bader charge, e": -0.6, "guest's Bader volume, Å³": 15.5, "guest's moment, μB": 2.12, "relaxation volume, Å³": 18.2, "atoms around the guest (x y z from it, Å)": "C 1.15 1.20 0.89; Zr -0.40 2.41 -0.03; Zr 2.43 -0.41 0.06; Zr -0.21 -0.21 -2.49; Zr -0.18 -0.30 2.54; Zr -2.68 -0.18 0.07; Zr -0.18 -2.68 0.07; C 2.17 -0.20 -2.27; C -0.20 2.18 -2.28; C 2.20 -0.23 2.46; C -2.59 2.19 0.07; C 2.20 -2.61 0.07; C -2.54 -0.19 -2.30; C -0.19 -2.56 -2.31; C -2.52 -0.17 2.41"}, "path": {"about": "Energies here are r²SCAN's with the quicker settings, over form A, which is the lowest with the final ones. These hops can be repeated without end, and each round advances the guest by 1.67 Å along [1 1 0] on average.", "forms": {"A": {"energy, eV": 0.0, "form": "The guest is on a site of C, 0.21 Å from its centre. Empty site: C (3.1 Å from the guest)."}, "B": {"energy, eV": 1.48, "form": "The guest is on a site of C, 0.18 Å from its centre. Empty or shared sites: C (3.2 Å from the guest), C (3.2 Å from the guest). An atom of C (1.9 Å from the guest) lies off the sites, 1.52 Å from an atom of C."}, "C": {"energy, eV": 0.05, "form": "The guest lies off the sites, 1.16 Å from the nearest. Empty sites: C (1.2 Å from the guest), C (2.5 Å from the guest)."}}, "hops": [{"from": "A", "to": "B", "in which": "an atom of C moves 2.13 Å", "top, eV": 2.34}, {"from": "B", "to": "A", "in which": "an atom of C moves 2.13 Å", "top, eV": 2.34}, {"from": "A", "to": "C", "in which": "the guest moves 0.99 Å", "top, eV": 0.1}, {"from": "C", "to": "C", "in which": "the guest moves 1.45 Å", "top, eV": 0.25}, {"from": "C", "to": "A", "in which": "the guest moves 0.99 Å", "top, eV": 0.1}]}, "run_times": ["r²SCAN relaxation of the perfect supercell, in our DFT code (128 atoms): 56 s on 16 vCPUs (AMD EPYC).", "r²SCAN single points at the full cutoff, on the fine mesh with a search for lower electronic states, and on the coarse mesh, in our DFT code, 2 runs (127 to 128 atoms): 635 to 814 s each on 16 vCPUs (AMD EPYC).", "single points in PBEsol, RPBE, optB86b-vdW, in our DFT code, 2 runs (127 to 128 atoms): 146 to 195 s each on 8 vCPUs (AMD EPYC).", "relaxations of a reference crystal or molecule in each functional, in our DFT code, 8 runs (2 to 8 atoms): 5 to 37 s each on 8 vCPUs (AMD EPYC).", "a search for forms and paths with the learned potential PET-OMat-S 1.0, which only proposes structures (127 atoms): 887 s on 8 vCPUs (AMD EPYC).", "a stretch of the search for the lowest path, which is many r²SCAN relaxations and elastic bands, in our DFT code (127 atoms): 484 s on one H100.", "r²SCAN single points at the full cutoff, on the fine mesh with a search for lower electronic states, and on the coarse mesh, in our DFT code, 5 runs (127 to 128 atoms): 39 to 47 s each on one H100.", "single points in PBEsol, RPBE, optB86b-vdW, in our DFT code, 2 runs (127 to 128 atoms): 30 to 90 s each on one H100.", "a search for single sites' forms with the learned potential PET-OMat-S 1.0, which only proposes structures, 2 runs (127 to 128 atoms): 94 to 507 s each on 4 vCPUs (AMD EPYC).", "r²SCAN relaxations of one site, in our DFT code, 2 runs (127 to 128 atoms): 49 to 408 s each on 8 vCPUs (AMD EPYC, Intel Xeon 6975P-C)."]}